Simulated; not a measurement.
{"formula": "La6As2TeS3", "space_group": "C2/m", "property": "relaxed structure and formation energy", "method": {"name": "r²SCAN+rVV10", "program": "dft"}, "notes": ["A learned potential took the relaxation's first steps, and DFT finished it. No distortion of lower symmetry was looked for, except any that an order of spins or orbitals brings, so the crystal may be unstable against one.", "The values with spin–orbit coupling rest on a further run, with no atom moved. All the others leave it out.", "The hull is built from a list of measured and predicted phases of these elements, in the same method. Most of those were relaxed by a learned potential and then loosely by DFT, which in a few left the potential's cell as it was.", "The states at the Fermi level are averaged over about 0.1 eV.", "A label such as La1 counts that element's sites, in the structure's order.", "The formation energy is relative to double hcp La, grey As, trigonal Te and orthorhombic S₈.", "Our list of phases has no other structure of this formula, so none was compared."], "values": {"formation_energy_eV_per_atom": -2.155, "energy_above_hull_meV_per_atom": 29, "cohesive_energy_eV_per_atom": 5.76, "band_gap_eV": 0.0, "states_at_fermi_level_per_eV_per_atom": 0.41, "unenhanced_sommerfeld_coefficient_mJ_per_K2_per_mol_of_atoms": 0.97, "density_g_per_cm3": 5.97, "volume_Å3_per_atom": 27.97, "magnetic_order": "none", "formation_energy_with_spin_orbit_eV_per_atom": -2.155, "band_gap_with_spin_orbit_eV": 0.0, "states_at_fermi_level_with_spin_orbit_per_eV_per_atom": 0.41, "dimensions_of_bonding": 3, "is_polar": false, "nearest_neighbours_Å": {"La–S": 2.9, "La–As": 3.03, "La–Te": 3.18}, "neighbours": {"La1": "3 S (1 at 3.03 and 2 at 3.04 Å) and 3 As (1 at 3.04 and 2 at 3.05 Å) [LaS₃As₃ octahedron]", "La2": "3 S (1 at 2.93 and 2 at 3.04 Å), 2 As at 3.03 Å and 1 Te at 3.18 Å [LaS₃As₂Te octahedron, angles 86 to 94°]", "La3": "3 S (2 at 2.90 and 1 at 3.00 Å), 1 As at 3.04 Å, 2 Te at 3.18 Å and 1 La at 3.91 Å [LaS₃AsTe₂ octahedron, angles 85 to 95°]", "As": "6 La (2 at 3.03, 2 at 3.04 and 2 at 3.05 Å)", "Te": "6 La at 3.18 Å", "S1": "6 La (4 at 2.90 and 2 at 3.03 Å)", "S2": "6 La (1 at 2.93, 1 at 3.00 and 4 at 3.04 Å)"}, "lowest_mixture_of_other_formulas": [{"formula": "La3AsS2", "space_group": "Immm", "share_of_atoms": 0.5, "formation_energy_eV_per_atom": -2.275, "structure_is_from": "Alexandria"}, {"formula": "La2AsTe", "space_group": "R-3m", "share_of_atoms": 0.333, "formation_energy_eV_per_atom": -1.906, "structure_is_from": "Alexandria"}, {"formula": "LaS", "space_group": "Fm-3m", "share_of_atoms": 0.167, "formation_energy_eV_per_atom": -2.466, "structure_is_from": "the Materials Project"}], "energy_above_that_mixture_meV_per_atom": 29}, "structure": {"cell": {"a": 18.666, "b": 4.292, "c": 8.593, "beta": 102.82}, "sites": [["La", "4i", 0.1664, 0, 0.5843], ["La", "4i", 0.1747, 0, 0.0873], ["La", "4i", 0.4999, 0, 0.2725], ["As", "4i", 0.3333, 0, 0.6674], ["Te", "2a", 0, 0, 0], ["S", "2c", 0, 0, 0.5], ["S", "4i", 0.3354, 0, 0.1667]], "relaxed_in": "r²SCAN+rVV10", "before_relaxation": {"source": "a calculated one from the Alexandria database", "space_group": "C2/m", "cell": {"a": 18.728, "b": 4.297, "c": 8.632, "beta": 102.91}, "sites": [["La", "4i", 0.1663, 0, 0.5846], ["La", "4i", 0.1748, 0, 0.0868], ["La", "4i", 0.4996, 0, 0.2732], ["As", "4i", 0.3334, 0, 0.6676], ["Te", "2a", 0, 0, 0], ["S", "2c", 0, 0, 0.5], ["S", "4i", 0.3353, 0, 0.167]]}}, "notes_on_the_results": {"notes": ["Through its 3 As and 3 S, La1 shares edges with 12 La, and corners with 6 La (La–S/As–La 176 to 180°). Through its 2 As, 1 Te and 3 S, La2 shares edges with 12 La, and corners with 6 La (La–S/As/Te–La 176 to 180°). Through its 1 As, 2 Te and 3 S, La3 shares edges with 12 La, and corners with 6 La (La–S/As/Te–La 176 to 180°).", "No lower state came from starting with parallel spins."], "on_the_method": {"known_error": "On compounds with a large volume per atom in our tests, it missed measured formation enthalpies by 0.06 eV per atom and volumes by 1.7% on average. Its competing phases and elements may have used any of our builds. Put on one zero, their energies agreed within 0.13 meV per atom in nine of ten, but about one magnetic run in fifty ended in another state."}}, "run_times": {"relaxation_and_ground_state": ["The learned potential PET-MAD, first guess at the structure, which DFT may not use (12 atoms): 12 s on 4 vCPUs (AMD EPYC).", "r²SCAN+rVV10 single point (12 atoms, 36 k-points, spin-polarised): 23 s on 4 vCPUs (AMD EPYC).", "r²SCAN+rVV10 single point, 4 runs (12 atoms): from 7 s (96 k-points, light settings) to 16 s (288 k-points) on 16 vCPUs (AMD EPYC), summing to 45 s.", "r²SCAN+rVV10 relaxation (12 atoms, 135 k-points, 5 steps): 18 s on 16 vCPUs (AMD EPYC).", "r²SCAN+rVV10 single point with band energies (12 atoms, 162 k-points, bands at 204 k-points): 25 s on 16 vCPUs (AMD EPYC).", "r²SCAN+rVV10 single point with density of states (12 atoms, 64 k-points, 512-point k-mesh for the density of states): 18 s on 16 vCPUs (AMD EPYC).", "r²SCAN+rVV10+SOC single point with density of states (12 atoms, 64 k-points, 512-point k-mesh for the density of states): 78 s on 16 vCPUs (AMD EPYC).", "Together these used 51 vCPU-minutes."]}}